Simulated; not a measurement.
{"title": "SiH₃* → SiH₂* + H*, at the two atoms of one dimer (Si–SiH₃ and Si–H) on Si(001)-2×1, strained by −3.0% in its plane", "sort": "decomposition of an adsorbed fragment", "process": "epitaxy on Si from the vapour, or its doping, pretreatment or contamination", "equation": "SiH₃* → SiH₂* + H*", "surface": "Si(001)-2×1, strained by −3.0% in its plane: rows of dimers, eight to a cell. It is clean but for the reacting site. The site is the two atoms of one dimer (Si and Si), of which the first bears SiH₃ and the second H. In the equation, * marks a group on the surface.", "series": [{"series": "decomposition of an adsorbed fragment, as the strain changes (reaction: SiH₃* → SiH₂* + H*; crystal: Si; face: (001)-2×1; cover of the other sites: none; other atom's group: H; at the two atoms of one dimer (Si–SiH₃ and Si–H))", "what_changes": "the strain", "here": "strained by −3.0% in its plane"}, {"series": "decomposition of an adsorbed fragment, as the reaction changes (crystal: Si; face: (001)-2×1; cover of the other sites: none; site: the two atoms of one dimer; other atom's group: H; strain: strained by −3.0% in its plane)", "what_changes": "the reaction", "here": "SiH₃* → SiH₂* + H*, at the two atoms of one dimer (Si–SiH₃ and Si–H)"}, {"series": "decomposition of an adsorbed fragment, as the crystal changes (reaction: SiH₃* → SiH₂* + H*; face: (001)-2×1; cover of the other sites: none; site: the two atoms of one dimer; other atom's group: H; strain: strained by −3.0% in its plane)", "what_changes": "the crystal", "here": "Si, at the two atoms of one dimer (Si–SiH₃ and Si–H)"}], "method": {"slab": "The slab has 7 atomic layers, and was built, before its strain, at the bulk's r²SCAN+rVV10 lattice constants. Its lowest two layers are held, as is the underside's ending of H. The top's reconstruction and cover were chosen, and weren't tested against others. For this record DFT relaxed all but the 64 held atoms of the slab's 149 (Si₁₁₃H₃₆), in a periodic cell of 14.91 by 14.91 Å at 90° (2.22 nm²) that is 25 Å high.", "dft": "Plane-wave PAW DFT in our DFT code, with a cutoff of 510 eV (around which the plane waves fade out), the single k-point (0.25, 0.25), Gaussian smearing of 0.02 eV and a dipole correction. Structures were converged on r²SCAN+rVV10's own forces, to 0.03 eV/Å unless a doubt says otherwise, by our optimiser, in which a learned potential only chooses the next point. Each energy is then a single point with a search for lower electronic states, magnetic ones included. The values in HSE06-D3(BJ), rev-vdW-DF2 and RPBE are such single points on r²SCAN+rVV10's structures, and not those methods' own minima or saddles. RPBE has no dispersion term, so can put a state that dispersion binds, as it does a large adsorbed molecule, far too high.", "search": "Paths were searched with the potential PET-MAD (PET-MAD-S 1.6, learned from r²SCAN without spin), with D3(BJ) added. From 13 choices of reacting atoms it relaxed 102 poses with the bonds half made, tried to climb from 12 of them to saddles, and drove the bonds from 10 other starts, and found 12 paths, repeats included. The choices were of these sorts: the group's H moves to a surface Si atom that is two bonds from its site, and its Si atom bonds to a surface Si atom that is bonded to its site; the group's H moves to a surface Si atom that is two bonds from its site, and its Si atom bonds to a surface Si atom that is two bonds from its site; the group's H moves to a surface Si atom that is two bonds from its site, and its Si atom bonds to a surface Si atom that is three or more bonds from its site; the group's H moves to a surface Si atom that is three or more bonds from its site, and its Si atom bonds to a surface Si atom that is bonded to its site; the group's H moves to a surface Si atom that is three or more bonds from its site, and its Si atom bonds to a surface Si atom that is two bonds from its site; the group's H moves to a surface Si atom that is three or more bonds from its site, and its Si atom bonds to a surface Si atom that is three or more bonds from its site. 2 of the lowest paths were then tried in DFT. The record gives one that runs downhill from the gas if there is one, and otherwise the lowest, preferring those without side reactions. Each saddle has a negative curvature in DFT, and was followed down on both sides. A lower path, or another reaction altogether, may exist.", "zero_point_terms": "They are harmonic, from the vibrations of 13 atoms at and around the reacting bonds, with all the others held. Each is for r²SCAN+rVV10's own states, and needn't suit a method whose value is between others.", "warnings": "The optimiser's points go through the program's interface for dynamics, which can warn of a trajectory's energy whenever the search jumps to an unrelated structure. A real change of electronic state at a given structure shows against its single point, and is then listed as a doubt."}, "known_errors": ["This sort of step missed our check against measurements. Against a barrier that we estimated from the measured lifetime of SiH₃ on Si(001) and an assumed prefactor, with zero-point terms added and the lowest of our mechanisms, r²SCAN+rVV10 was 0.34 eV too low (36% of its size). On the same structures the error was 0.34 eV (37%) in HSE06-D3(BJ), 0.53 eV (56%) in rev-vdW-DF2, 0.40 eV (43%) in RPBE.", "In 94 random steps of this kind, a second search with two to four times the tries found a path more than 0.1 eV lower, or one with no barrier, in 6, where barriers averaged 1.0 eV. Six slower ones hadn't ended, and neither search can find a mechanism that wasn't among its routes.", "On our structures, mostly of non-metals, VASP's single points repeated 133 of r²SCAN+rVV10's barriers to 0.008 eV on average (1% of their mean size), and 159 reaction energies to 0.012 eV (1%). A finer k-mesh moved such values by under 0.01 eV on average (under 1%), and by 0.17 eV at most.", "Energies are electronic ones, extrapolated to no smearing, with no zero-point, thermal or entropy terms and no spin–orbit coupling. They hold for this slab and coverage, and the slab's size wasn't varied for this case."], "doubts": ["Some of these results are doubtful; see the notes after them."], "reacting_bonds": {"site_and_mechanism": "the group's H moves to a surface Si atom that is three or more bonds from its site, and its Si atom bonds to a surface Si atom that is two bonds from its site", "bonds_to_form": ["H147–Si10", "Si146–Si15"], "bonds_to_break": ["Si146–H147"]}, "outcome": "One saddle was found on the path.", "values": [{"quantity": "barrier", "definition": "The energy of the saddle less that of the surface before the step. The path itself starts 0.03 eV above the latter, and no barrier between those two was calculated.", "eV": {"r²SCAN+rVV10": 1.02, "HSE06-D3(BJ)": 0.96, "rev-vdW-DF2": 0.94, "RPBE": 1.22}, "agreement": "The slab's 3 methods with dispersion span 0.08 eV, or 8% of r²SCAN+rVV10's value.", "zero_point_term_to_add_eV": {"r²SCAN+rVV10": -0.07}}, {"quantity": "reverse barrier", "definition": "The energy of the saddle less that of the path's end.", "eV": {"r²SCAN+rVV10": 1.64, "HSE06-D3(BJ)": 1.49, "rev-vdW-DF2": 1.21, "RPBE": 1.37}, "agreement": "The slab's 3 methods with dispersion span 0.43 eV, or 26% of r²SCAN+rVV10's value.", "zero_point_term_to_add_eV": {"r²SCAN+rVV10": -0.09}}, {"quantity": "reaction energy", "definition": "The energy of the path's end less that of the surface before the step. It's negative where the step releases energy. The product is the minimum in which this path ends, relaxed again from a start with unpaired spins, and may not be the lowest.", "eV": {"r²SCAN+rVV10": -0.62, "HSE06-D3(BJ)": -0.53, "rev-vdW-DF2": -0.26, "RPBE": -0.15}, "agreement": "The slab's 3 methods with dispersion agree on the sign, and span 0.36 eV, or 58% of r²SCAN+rVV10's value. RPBE, without dispersion, has the same sign as r²SCAN+rVV10.", "zero_point_term_to_add_eV": {"r²SCAN+rVV10": 0.02}}, {"quantity": "reaction energy to the lowest product found", "definition": "The same equation's energy, to the lowest product of a separate search over sites and conformers, which was built by rule and relaxed by DFT. No path to that product was calculated. This case's series take this value. Its route or site, before it relaxed: the group's Si atom bridges to a Si atom of the next dimer along the row, and what it loses takes that dimer's other atom. In it Si15 is bonded to Si27, Si31, Si16 and Si146; Si16 is bonded to H147, Si28, Si32 and Si15; Si146 is bonded to H149, H148, Si11 and Si15; H147 is bonded to Si16.", "eV": {"r²SCAN+rVV10": -0.96, "HSE06-D3(BJ)": -0.92, "rev-vdW-DF2": -0.81, "RPBE": -0.72}, "agreement": "The slab's 3 methods with dispersion agree on the sign, and span 0.15 eV, or 16% of r²SCAN+rVV10's value. RPBE, without dispersion, has the same sign as r²SCAN+rVV10."}], "rate_constants": {"about": "log₁₀ of rates in s⁻¹ over one saddle at one site, by harmonic transition-state theory. Each takes its method's energies, and r²SCAN+rVV10's quantum vibrations of the atoms that the zero-point terms cover, with those under 50 cm⁻¹ raised to that. The spread is that of the methods with dispersion. It isn't the whole error, since tunnelling, other paths, anharmonic motion and the other atoms' entropy are left out. None is given where a barrier is too low for the theory, or from a molecule that the method binds by under 3kT. They haven't been checked against measurements, and aren't rates of growth or etching.", "tables": [{"of": "From the surface before the step over the saddle.", "rates": [{"celsius": 400, "log10_per_second": {"r²SCAN+rVV10": 4.5, "HSE06-D3(BJ)": 4.9, "rev-vdW-DF2": 5.1, "RPBE": 3.0}, "spread_in_decades": 0.6}, {"celsius": 600, "log10_per_second": {"r²SCAN+rVV10": 6.1, "HSE06-D3(BJ)": 6.5, "rev-vdW-DF2": 6.6, "RPBE": 5.0}, "spread_in_decades": 0.5}, {"celsius": 800, "log10_per_second": {"r²SCAN+rVV10": 7.2, "HSE06-D3(BJ)": 7.5, "rev-vdW-DF2": 7.6, "RPBE": 6.3}, "spread_in_decades": 0.4}, {"celsius": 1000, "log10_per_second": {"r²SCAN+rVV10": 7.9, "HSE06-D3(BJ)": 8.2, "rev-vdW-DF2": 8.2, "RPBE": 7.1}, "spread_in_decades": 0.3}]}, {"of": "Backwards from the path's end over the saddle.", "rates": [{"celsius": 400, "log10_per_second": {"r²SCAN+rVV10": 1.5, "HSE06-D3(BJ)": 2.5, "rev-vdW-DF2": 4.7, "RPBE": 3.4}, "spread_in_decades": 3.2}, {"celsius": 600, "log10_per_second": {"r²SCAN+rVV10": 4.2, "HSE06-D3(BJ)": 5.0, "rev-vdW-DF2": 6.7, "RPBE": 5.7}, "spread_in_decades": 2.5}, {"celsius": 800, "log10_per_second": {"r²SCAN+rVV10": 5.9, "HSE06-D3(BJ)": 6.6, "rev-vdW-DF2": 7.9, "RPBE": 7.2}, "spread_in_decades": 2.0}, {"celsius": 1000, "log10_per_second": {"r²SCAN+rVV10": 7.1, "HSE06-D3(BJ)": 7.7, "rev-vdW-DF2": 8.8, "RPBE": 8.1}, "spread_in_decades": 1.7}]}]}, "notes": ["HSE06-D3(BJ)'s values are less sure, since the program warned of the surface before the step, the saddle and the path's end (dispersion reference change)."], "states": {"about": "All of these are r²SCAN+rVV10's, unless a key names another method. An atom's number is its place in the cell, and a bonded neighbour is any atom within about 1.3 times the sum of the covalent radii, which at a saddle can be a mere contact. Energies count from the surface before the step, with any arriving gas far away. An imaginary wavenumber is from DFT's curvature along a direction that the optimiser's model gave, so its size is a lower limit. Stiff vibrations are the harmonic ones above 1300 cm⁻¹, of the atoms around the reacting bonds alone. Bader's charges are left out where their basins were doubtful, and on a slab with covalent bonds between like atoms, where their signs can mislead. Löwdin's are on another scale, and are too positive by the electrons that their orbitals miss, as their mean shows. Atoms' moments are Hirshfeld's. A slab's gap and edges are those of the whole thin slab at its k-points, surface states and underside included, so they aren't the material's own. Those points omit Γ, so they can overstate even the slab's gap, and serve only to compare states. The dipole is the whole cell's, and is positive where its positive end is on top.", "in_order": [{"state": "the surface before the step", "is": "a minimum", "energy_eV": 0.0, "lengths_Å": {"H147–Si10": 3.58, "Si146–Si15": 4.75, "Si146–H147": 1.49}, "stiff_vibrations_per_cm": [2181, 2210, 2219], "bonded_neighbours_Å": {"Si10": "Si22 2.30, Si26 2.30, Si9 2.34", "Si15": "Si31 2.30, Si27 2.31, Si16 2.33", "Si146": "H148 1.48, H149 1.48, H147 1.49, Si11 2.33", "H147": "Si146 1.49"}, "loewdin_charges_e": {"Si10": 0.26, "Si15": 0.25, "Si146": 0.43, "H147": -0.08, "mean of all atoms": 0.04}, "gap_eV": {"r²SCAN+rVV10": 0.91, "HSE06-D3(BJ)": 1.32}, "band_edges_from_the_vacuum_eV": {"r²SCAN+rVV10": {"highest_filled": -5.38, "lowest_empty": -4.47}, "HSE06-D3(BJ)": {"highest_filled": -5.58, "lowest_empty": -4.25}}, "dipole_e_Å": -0.18}, {"state": "the path's start", "is": "a minimum", "energy_eV": 0.03, "lengths_Å": {"H147–Si10": 3.65, "Si146–Si15": 4.26, "Si146–H147": 1.49}}, {"state": "the saddle", "is": "a saddle", "energy_eV": 1.02, "lengths_Å": {"H147–Si10": 1.64, "Si146–Si15": 3.19, "Si146–H147": 2.08}, "angles_deg": {"Si146–H147–Si10": 138, "H147–Si146–Si15": 142}, "imaginary_wavenumber_per_cm": 348, "stiff_vibrations_per_cm": [1355, 2181, 2222], "bonded_neighbours_Å": {"Si10": "H147 1.64, Si26 2.31, Si22 2.32, Si9 2.53", "Si15": "Si16 2.35, Si27 2.37, Si31 2.38", "Si146": "H149 1.48, H148 1.49, Si11 2.37", "H147": "Si10 1.64"}, "loewdin_charges_e": {"Si10": 0.2, "Si15": -0.13, "Si146": 0.5, "H147": -0.1, "mean of all atoms": 0.04}, "gap_eV": {"r²SCAN+rVV10": 0.75, "HSE06-D3(BJ)": 1.11}, "dipole_e_Å": -0.02}, {"state": "the path's end", "is": "a minimum", "energy_eV": -0.62, "lengths_Å": {"H147–Si10": 1.49, "Si146–Si15": 2.39, "Si146–H147": 4.06}, "stiff_vibrations_per_cm": [2158, 2163, 2181], "bonded_neighbours_Å": {"Si10": "H147 1.49, Si22 2.33, Si26 2.33, Si9 2.39", "Si15": "Si27 2.33, Si31 2.37, Si16 2.38, Si146 2.39", "Si146": "H148 1.49, H149 1.49, Si15 2.39, Si11 2.40", "H147": "Si10 1.49"}, "loewdin_charges_e": {"Si10": 0.17, "Si15": 0.02, "Si146": 0.35, "H147": -0.04, "mean of all atoms": 0.04}, "moments_muB": {"cell": 0.0, "Si16": -0.59, "Si9": 0.57}, "gap_eV": {"r²SCAN+rVV10": 0.78, "HSE06-D3(BJ)": 1.11}, "dipole_e_Å": -0.05}]}, "structures": {"about": "Positions in Å of the reacting groups and the atoms that hold them, with the vacuum along +z. The slab is periodic in its plane, so two bonded atoms may be printed a cell apart. The minima and saddles are r²SCAN+rVV10's.", "the path's start": "Si9 0.54 7.45 15.52; Si10 2.75 7.46 14.72; Si11 8.02 7.46 15.19; Si15 7.95 11.17 15.49; Si16 10.15 11.22 14.73; Si22 3.64 5.47 13.98; Si26 3.64 9.44 13.97; Si27 7.55 9.39 13.96; Si31 7.54 12.93 13.98; Si146 6.98 7.43 17.29; H147 5.53 7.15 17.06; H148 7.54 6.38 18.17; H149 7.12 8.75 17.96", "the saddle": "Si9 0.77 7.48 15.65; Si10 3.23 7.49 15.08; Si11 7.85 7.52 15.04; Si15 7.94 10.99 15.41; Si16 10.18 11.21 14.73; Si22 3.65 5.51 13.94; Si26 3.64 9.43 13.89; Si27 7.57 9.40 13.70; Si31 7.47 12.88 14.04; Si146 6.24 8.51 16.46; H147 4.41 7.56 16.21; H148 6.13 8.43 17.94; H149 5.46 9.63 15.91", "the path's end": "Si9 0.78 7.47 15.17; Si10 3.17 7.45 15.18; Si11 8.08 7.62 15.19; Si15 8.16 10.97 15.21; Si16 10.53 11.16 15.14; Si22 3.63 5.51 13.97; Si26 3.67 9.39 13.98; Si27 7.64 9.31 13.65; Si31 7.50 12.93 14.07; Si146 7.30 9.31 16.70; H147 3.69 7.44 16.58; H148 7.67 9.30 18.14; H149 5.81 9.34 16.59"}, "notes_on_the_results": {"doubts": ["A further relaxation, which began with an unpaired electron on each lone dangling bond, lowered the path's end by 0.22 eV in r²SCAN+rVV10, and the values use that form. The way to it wasn't calculated, and any other state with two such bonds may be too high by about as much.", "The program warned of the lowest product in HSE06-D3(BJ) (dispersion reference change)."]}, "run_times": ["relaxations with the learned potential PET-MAD and D3(BJ) (149 atoms): 45 s on 8 vCPUs (Intel Xeon).", "r²SCAN+rVV10 relaxation in our DFT code, with the learned potential PET-MAD choosing the steps, 12 runs (149 to 151 atoms): 70 to 550 s each on 16 vCPUs (AMD EPYC, Intel Xeon).", "r²SCAN+rVV10 single point in our DFT code, with a search for lower electronic states, 16 runs (149 atoms): 139 to 460 s each on 16 vCPUs (AMD EPYC, Intel Xeon).", "search for the step's paths with the learned potential PET-MAD and D3(BJ) (149 atoms): 2,813 s on 16 vCPUs (Intel Xeon).", "r²SCAN+rVV10 search for saddles and their ends in our DFT code, with the learned potential PET-MAD choosing the steps, 2 runs (149 atoms): 1,085 to 2,412 s each on 16 vCPUs (AMD EPYC, Intel Xeon).", "rev-vdW-DF2 single point in our DFT code, with a search for lower electronic states, 2 runs (149 atoms): 68 to 107 s each on 16 vCPUs (AMD EPYC).", "RPBE single point in our DFT code, with a search for lower electronic states, 2 runs (149 atoms): 45 to 82 s each on 16 vCPUs (AMD EPYC).", "HSE06-D3(BJ) single point in our DFT code, with a search for lower electronic states (149 atoms): 19 s on one H200.", "rev-vdW-DF2 single points on 2 structures in our DFT code, with a search for lower electronic states, 2 runs (149 atoms): 199 to 290 s each on 16 vCPUs (AMD EPYC).", "RPBE single points on 2 structures in our DFT code, with a search for lower electronic states, 2 runs (149 atoms): 169 to 258 s each on 16 vCPUs (AMD EPYC, Intel Xeon).", "HSE06-D3(BJ) single points on 2 structures in our DFT code, with a search for lower electronic states (149 atoms): 1,476 s on 16 vCPUs (Intel Xeon).", "r²SCAN+rVV10 force constants by finite differences in our DFT code, 5 runs (149 atoms): 805 to 3,176 s each on 16 vCPUs (AMD EPYC).", "HSE06-D3(BJ) single points on 2 structures in our DFT code, with a search for lower electronic states (149 atoms): 41 s on one H100.", "search for the lowest product with the learned potential PET-MAD and D3(BJ) (149 atoms): 648 s on 16 vCPUs (AMD EPYC).", "HSE06-D3(BJ) single point in our DFT code, with a search for lower electronic states (149 atoms): 565 s on 16 vCPUs (AMD EPYC)."]}